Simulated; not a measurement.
{"formula": "Ca8Al", "space_group": "I4/mmm", "property": "plasma frequency and Fermi velocity", "method": {"name": "r²SCAN", "program": "The DFT code and BoltzTraP2 26.3.1", "known_error": "In our tests on 28 metals, its plasma frequencies missed the measured ones by 13% in the median and were mostly too high, most of all in the magnets Fe and FeSn, at 1.7 and 2.6 times the measured."}, "notes": ["BoltzTraP2 interpolated the bands from 430 irreducible k-points. The sums over the Fermi surface are at 300 K, without spin–orbit coupling. The plasma frequency is Drude's, unscreened. All electrons are taken to have one mean free path λ, which isn't calculated. Correlations that make electrons heavier are left out."], "values": {"plasma_frequency_eV": 2.95, "rms_fermi_velocity_1e5_m_per_s": 4.33, "resistivity_times_mean_free_path_1e-16_ohm_m2": 26.8, "lowest_plasma_frequency_eV": 2.86, "highest_plasma_frequency_eV": 3.11, "resistivity_times_mean_free_path_along_best_axis_1e-16_ohm_m2": 24.9, "resistivity_times_mean_free_path_along_worst_axis_1e-16_ohm_m2": 27.9}, "structure": {"cell": {"a": 11.253, "c": 5.343}, "sites": [["Ca", "8h", 0.3455, 0.3455, 0], ["Ca", "8i", 0.3214, 0, 0], ["Al", "2a", 0, 0, 0]], "relaxed_in": "r²SCAN", "starting_structure": "a calculated one from the Alexandria database"}, "ground_state": {"method": "r²SCAN", "program": "dft", "energy_above_hull_meV_per_atom": 68, "magnetic_order": "none"}, "notes_on_the_results": {"notes": ["The plasma frequency is 2.86 eV in the ab plane and 3.11 along c, with a root mean square of 2.95. On their own k-mesh, these sums have 0.67 states per eV and atom at the Fermi level.", "The resistivity times λ is 27.9 × 10⁻¹⁶ Ω m² in the ab plane and 24.9 along c, with a harmonic mean of 26.8."]}, "run_times": {"this_property": ["r²SCAN single point with band energies (9 atoms, 160 k-points, bands at 31 k-points): 12 s on 4 vCPUs (AMD EPYC).", "r²SCAN single point with band energies, 6 runs (9 atoms, 160 k-points): from 6 s (bands at 159 k-points) to 15 s (bands at 320 k-points) on 16 vCPUs (AMD EPYC), summing to 73 s.", "BoltzTraP2, band interpolation and Boltzmann transport, 4 runs (9 atoms, 8 bands): from 3 s (31 irreducible k-points) to 5 s (430 irreducible k-points) on 4 vCPUs (AMD EPYC), summing to 14 s.", "Together these used 21 vCPU-minutes."]}}